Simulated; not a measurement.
{"material": "amorphous Si₅₄B₂₈Ca₁₈ oxide", "family": "silicate glasses and oxynitrides", "design": {"base": "Si", "second": "B", "second_percent": 28, "third": "Ca", "third_percent": 18, "fourth": null, "fourth_percent": 0, "nitrogen": 0}, "nominal_atomic_percent": {"B": 10.45, "Ca": 6.72, "O": 62.69, "Si": 20.15}, "method": "One cell of this glass, which learned potentials quenched from the melt and DFT then relaxed. One cell's values scatter about the glass's. Springs kept the hot anions from pairing. So fast a quench leaves more disorder than a real glass has, and the composition may really crystallise or unmix. VASP then calculated the cells in r²SCAN+rVV10 at one k-point, without spin. A cell counts as relaxed if no force is over 0.15 eV/Å. A learned potential proposes how the ions follow a strain or a field, and directions in which it slides are pinned. That can leave one cell's modulus a fifth too high. The moduli are Voigt's averages, an upper bound. Neighbours are counted within 1.32 times the cation's usual distance to its three nearest anions, and their means are over the cations. The mean bond length averages each kind of bond's median. The formation energy is from the elements' crystals and molecules, whose runs had their own cutoff and k-meshes, with no correction. The electrons' responses are plain r²SCAN's. The spectrum is of independent electrons on a finer mesh, with the empty bands raised by HSE06's shift. Tauc's line is fitted where α is 30,000 to 200,000 per cm, and no gap is given where it ends well below the cells' lowest transitions. The index is at 633 nm, from ε∞ in a finite field, with that spectrum's dispersion.", "check_against_measurements": {"summary": "Against measurements on dense films and bulk glasses of oxides and oxynitrides, this method's mean error, and its root-mean-square error in a change, were: density 1% low and 5% (45 cases); Young's modulus 18% low and 21% (29 cases); index 1% high and 3% (34 cases); dielectric constant κ 3% low and 37% (76 cases); Tauc gap 13% low and 23% (31 cases, and 1 with no value). Over amorphous materials of all sorts, they were 1% high and 2% for 50 bond lengths, and 1% high and 13% for 53 coordination numbers. No formation energy or thermal conductivity was compared.", "properties": {"density": {"bar": "met", "least_change_taken_as_resolved": "12%"}, "Young's modulus": {"bar": "missed, with an error in a change of 21% (23% among films), against a bar of 11% and 64% for predicting no change", "least_change_taken_as_resolved": "26%"}, "refractive index": {"bar": "missed, with an error in a change of 4.1% among films, against a bar of 3.5% and 19% for predicting no change", "least_change_taken_as_resolved": "7%"}, "dielectric constant κ": {"bar": "missed, with an error in a change of 37% (45% among films), against a bar of 15% and 90% for predicting no change", "least_change_taken_as_resolved": "57%"}, "Tauc gap": {"bar": "missed, with an error in a change of 23%, against a bar of 9% and 39% for predicting no change", "least_change_taken_as_resolved": "26%"}, "mean bond length": {"bar": "missed, with an error in a change of 2.7% among films, against a bar of 2% and 22% for predicting no change", "least_change_taken_as_resolved": "4%"}, "mean coordination number": {"bar": "missed, with an error in a change of 13% (15% among films), against a bar of 10% and 69% for predicting no change", "least_change_taken_as_resolved": "17%"}}}, "atoms_in_the_cell": {"B": 10, "Ca": 7, "O": 62, "Si": 20}, "density_g_per_cm3": 2.474, "youngs_modulus_gpa": 52.599, "mean_coordination": 4.243, "mean_bond_length_angstrom": 1.808, "formation_energy_ev_per_atom": -2.94, "static_dielectric_constant": 5.77, "refractive_index": 1.549, "tauc_gap_ev": 7.193, "bulk_modulus_gpa": 39.461, "shear_modulus_gpa": 20.581, "electronic_dielectric_constant": 2.369, "hse06_gap_between_levels_at_gamma_ev": 6.197, "failures": [], "structure_from_the_learned_potential": {"cubic_cell_side_angstrom": 10.97, "positions_angstrom": {"B": [[0.975, 1.442, 3.662], [2.078, 7.6, 5.39], [7.729, 10.706, 7.008], [2.313, 5.976, 10.062], [10.251, 2.819, 0.875], [3.146, 9.491, 10.308], [5.067, 6.71, 8.13], [4.629, 2.569, 8.393], [1.158, 1.581, 1.26], [3.314, 7.502, 0.98]], "Ca": [[5.496, 5.285, 2.419], [6.889, 7.436, 6.03], [4.139, 1.467, 1.572], [4.275, 9.163, 3.318], [1.195, 2.757, 9.612], [1.644, 4.632, 1.908], [7.793, 2.345, 9.733]], "O": [[6.918, 6.459, 3.936], [2.058, 8.802, 4.5], [3.719, 0.512, 3.572], [9.155, 7.289, 2.795], [2.382, 9.116, 9.237], [7.698, 0.855, 1.333], [4.033, 0.124, 6.147], [7.738, 9.217, 0.828], [4.066, 7.203, 2.031], [2.047, 1.438, 0.295], [6.309, 6.607, 8.673], [9.055, 6.884, 5.365], [5.309, 9.72, 8.035], [4.012, 7.204, 8.794], [10.266, 10.187, 8.622], [2.596, 6.496, 0.32], [3.14, 6.731, 4.87], [7.157, 3.874, 5.443], [8.369, 2.284, 3.558], [8.301, 0.729, 7.765], [3.158, 2.521, 8.137], [5.369, 2.076, 4.886], [1.612, 6.584, 9.062], [10.734, 1.541, 1.178], [3.202, 8.827, 0.533], [5.346, 8.896, 5.42], [5.33, 5.416, 10.829], [0.617, 6.412, 2.245], [0.19, 9.01, 2.552], [0.932, 3.15, 7.019], [4.769, 4.624, 4.911], [6.515, 10.921, 10.215], [2.849, 4.784, 6.673], [10.687, 0.924, 6.694], [5.231, 3.376, 7.271], [10.098, 1.89, 9.165], [10.235, 7.808, 7.428], [4.982, 6.356, 6.793], [0.845, 0.131, 3.925], [9.996, 7.821, 0.5], [0.8, 6.893, 5.402], [3.776, 3.847, 1.23], [3.941, 10.612, 10.163], [8.21, 9.4, 7.098], [8.538, 8.331, 9.418], [7.523, 6.685, 0.122], [2.906, 2.362, 5.467], [2.384, 8.007, 6.797], [2.785, 4.68, 9.888], [5.272, 1.288, 8.408], [6.381, 3.117, 1.945], [6.68, 0.012, 6.231], [8.888, 3.051, 1.008], [9.005, 4.779, 3.793], [0.169, 3.743, 0.456], [7.54, 4.437, 9.569], [1.627, 1.949, 2.549], [9.479, 3.152, 5.889], [4.837, 3.093, 9.756], [10.483, 9.132, 5.119], [0.457, 2.38, 4.5], [5.475, 10.445, 1.713]], "Si": [[10.435, 7.656, 5.818], [5.284, 10.124, 6.424], [6.764, 5.71, 10.016], [6.804, 10.54, 0.865], [2.552, 3.202, 6.8], [3.868, 5.664, 5.792], [0.666, 9.503, 4.014], [4.197, 4.233, 10.699], [8.507, 6.325, 3.88], [9.371, 8.916, 8.203], [10.572, 7.571, 2.015], [5.224, 10.872, 9.206], [9.924, 0.721, 8.123], [5.645, 3.429, 5.711], [10.87, 2.378, 6.015], [7.769, 2.342, 2.019], [8.504, 3.485, 4.639], [2.506, 7.764, 8.352], [8.463, 8.011, 0.038], [3.977, 1.222, 4.954]]}}, "structure_relaxed_by_dft": {"cubic_cell_side_angstrom": 10.924, "positions_angstrom": {"B": [[0.96, 1.473, 3.647], [2.078, 7.591, 5.357], [7.694, 10.662, 6.969], [2.285, 5.944, 10.007], [10.209, 2.81, 0.869], [3.104, 9.458, 10.292], [5.043, 6.707, 8.114], [4.613, 2.538, 8.363], [1.16, 1.568, 1.243], [3.277, 7.46, 0.992]], "Ca": [[5.48, 5.27, 2.395], [6.863, 7.402, 6.0], [4.148, 1.455, 1.539], [4.24, 9.123, 3.282], [1.188, 2.757, 9.57], [1.649, 4.603, 1.962], [7.725, 2.325, 9.69]], "O": [[6.892, 6.429, 3.902], [2.051, 8.791, 4.468], [3.681, 0.513, 3.532], [9.138, 7.256, 2.765], [2.334, 9.089, 9.222], [7.687, 0.836, 1.327], [3.995, 0.121, 6.116], [7.741, 9.156, 0.846], [4.05, 7.145, 2.027], [2.058, 1.418, 0.285], [6.288, 6.611, 8.657], [9.022, 6.844, 5.338], [5.285, 9.652, 7.991], [3.981, 7.197, 8.769], [10.216, 10.145, 8.609], [2.571, 6.46, 0.309], [3.143, 6.723, 4.841], [7.121, 3.881, 5.417], [8.323, 2.262, 3.557], [8.264, 0.732, 7.728], [3.144, 2.487, 8.101], [5.346, 2.058, 4.861], [1.583, 6.553, 9.006], [10.688, 1.524, 1.152], [3.152, 8.798, 0.571], [5.313, 8.846, 5.373], [5.31, 5.389, 10.77], [0.673, 6.419, 2.271], [0.185, 9.01, 2.522], [0.921, 3.158, 7.009], [4.737, 4.602, 4.884], [6.513, 10.841, 10.169], [2.84, 4.779, 6.661], [10.653, 0.924, 6.675], [5.215, 3.362, 7.251], [10.048, 1.894, 9.15], [10.214, 7.771, 7.404], [4.967, 6.337, 6.778], [0.829, 0.165, 3.914], [10.0, 7.765, 0.474], [0.807, 6.861, 5.369], [3.752, 3.839, 1.237], [3.934, 10.556, 10.131], [8.177, 9.354, 7.066], [8.496, 8.272, 9.381], [7.515, 6.626, 0.15], [2.881, 2.369, 5.428], [2.372, 8.009, 6.765], [2.778, 4.653, 9.824], [5.266, 1.263, 8.376], [6.336, 3.081, 1.922], [6.642, 0.009, 6.191], [8.847, 3.047, 1.013], [8.985, 4.75, 3.765], [0.184, 3.739, 0.474], [7.519, 4.415, 9.499], [1.609, 1.981, 2.534], [9.418, 3.149, 5.897], [4.82, 3.05, 9.738], [10.435, 9.098, 5.094], [0.433, 2.411, 4.484], [5.463, 10.379, 1.703]], "Si": [[10.396, 7.621, 5.792], [5.248, 10.071, 6.383], [6.75, 5.686, 9.973], [6.799, 10.47, 0.865], [2.539, 3.197, 6.777], [3.857, 5.655, 5.771], [0.656, 9.494, 3.988], [4.176, 4.208, 10.656], [8.483, 6.297, 3.847], [9.333, 8.868, 8.176], [10.562, 7.553, 2.0], [5.213, 10.798, 9.168], [9.884, 0.724, 8.103], [5.617, 3.412, 5.686], [10.816, 2.386, 6.005], [7.735, 2.321, 2.013], [8.467, 3.473, 4.626], [2.474, 7.75, 8.318], [8.457, 7.951, 0.046], [3.946, 1.216, 4.917]]}}, "run_times": ["melt and quench on the learned potential PET-MAD-S 1.6 (with VASP's single points, to correct its pressure), 6 runs (97 to 104 atoms): 5,890 to 6,641 s each on 4 vCPUs (AMD EPYC).", "r²SCAN+rVV10 relaxation in VASP, 6 runs (97 to 104 atoms): 266 to 995 s each on 16 vCPUs (AMD EPYC, Intel Xeon).", "r²SCAN response to a field in VASP, 4 runs (97 to 104 atoms): 1,309 to 2,704 s each on 16 vCPUs (AMD EPYC, Intel Xeon).", "r²SCAN+rVV10 force constants in VASP, 4 runs (97 to 104 atoms): 604 to 1,273 s each on 16 vCPUs (AMD EPYC).", "r²SCAN+rVV10 elastic constants in VASP, 6 runs (97 to 104 atoms): 771 to 1,602 s each on 16 vCPUs (AMD EPYC, Intel Xeon).", "HSE06 levels in VASP, 4 runs (97 to 104 atoms): 116 to 199 s each on 16 vCPUs (AMD EPYC).", "r²SCAN optical spectrum in VASP, 4 runs (97 to 104 atoms): 458 to 947 s each on 16 vCPUs (AMD EPYC, Intel Xeon).", "r²SCAN response to a field in VASP (again, by damped steps, as the Born charges had missed their sum rule) (104 atoms): 3,139 s on 16 vCPUs (AMD EPYC)."]}